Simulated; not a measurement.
{"formula": "MgCdO2", "space_group": "Cm", "property": "point defect", "of": {"defect": "Mg on Cd's site", "site": ["Cd", "2a", 0.7488, 0, 0.2342]}, "method": {"name": "r²SCAN supercell at one k-point, searched from several starting structures in PBEsol, relaxed in VASP, given its energies by single points in our DFT code, corrected for its size, and set against HSE06's band edges", "program": "VASP 6.6.1 for the supercells' structures, with our DFT code for their energies, our DFT code for the band edges and the permittivity, and pydefect 0.10.1 for the correction", "known_error": "This sort of defect wasn't checked systematically, but donors' levels deeper than 0.1 eV were 0.4 eV from measured ones on average, and anion vacancies' 0.6 eV; formation energies were 0.5 eV off for Schottky and Frenkel pairs, nearly all in halides, and a like calculation of neutral oxygen vacancies was 0.8 eV off. All those tests but the oxygen vacancies' had VASP's energies for the supercells, and not our DFT code's. The cells weren't relaxed again in our DFT code, which would usually change the energies only slightly."}, "notes": ["An electron that might trap itself beside it wasn't sought. Only the nearest neighbours are listed, so longer bonds may be left out. HSE06 often makes so wide a gap too narrow, by a few tenths of an eV or, in the widest, by over 2 eV, so levels may lie further from one edge or both than is given, and one just inside the true gap may be missed. The edges' error also passes into the formation energies of charged states, and of those with a shallow or localised carrier.", "The remaining notes are on the crystal's structure and ground state.", "The gap of an oxide of Zn, Cd, In or tetravalent Sn in r²SCAN is often half the real one."], "caution": "Some of these results are doubtful; see the notes after them.", "values": {"host_band_gap_eV": 2.42, "stable_charges": [0], "transition_levels": [], "formation_energy_with_fermi_level_at_valence_band_top_eV": {"0": 0.2}, "formation_energy_with_fermi_level_in_mid_gap_eV": 0.2, "growth_for_these_energies": {"favours_the_defect": "most", "chemical_potentials_from_elements_at_0_K_eV": {"Mg": -3.43, "Cd": 0.0}, "in_equilibrium_with": ["the phases into which the crystal would decompose, in its place", "solid CdO from the Materials Project", "solid MgO from the Materials Project"]}}, "structure": {"cell": {"a": 11.229, "b": 3.363, "c": 5.952, "beta": 99.67}, "sites": [["Mg", "2a", 0, 0, 0], ["Mg", "2a", 0.2581, 0, 0.7583], ["Cd", "2a", 0.5074, 0, 0.5137], ["Cd", "2a", 0.7488, 0, 0.2342], ["O", "2a", 0.0811, 0, 0.7308], ["O", "2a", 0.3088, 0, 0.4593], ["O", "2a", 0.549, 0, 0.1668], ["O", "2a", 0.8222, 0, 0.9148]], "relaxed_in": "r²SCAN", "starting_structure": "a calculated one from the Alexandria database"}, "ground_state": {"method": "r²SCAN", "program": "our DFT code", "energy_above_hull_meV_per_atom": 121, "magnetic_order": "none"}, "notes_on_the_results": {"notes": ["Charges from +2 to −2 were calculated, in a supercell of 72 atoms whose images lie 10.1 Å apart. There, at one mean-value k-point, away from Γ, VASP relaxed 18 defect structures with PBEsol, and then, with r²SCAN, the best at each charge that the defect held. A relaxation stops, often at its first step in the second functional, once it is predicted to gain under 4 meV more in the first or 8 meV in the second, and that gain is counted. One that runs out of steps may have up to 50 meV left. The size correction (after Kumagai and Oba) uses a static permittivity of 7.3 to 8.1 by axis. Of two sites it is on the one that is lowest at a charge of 0, by 0.01 eV in PBEsol. Its other charges were started only there, and on another site its levels may differ.", "Aligned by the mean electrostatic potential, HSE06's valence-band top lies 0.72 eV below r²SCAN's, and its conduction-band bottom 0.25 eV above r²SCAN's, whose gap is 1.45 eV with the supercell's settings. Unless it is said below, a deep level stays put while those edges move, so its depth changes by that edge's shift.", "The formation energies and levels are from single points in our DFT code with r²SCAN, at the same k-point, on the structures that VASP relaxed: the perfect cell's and the defect's at charges of +2 and 0, and also as the trapped hole distorts it. The elements' energies are our DFT code's too, as the chemical potentials are. The structures, the spins and the orbitals that decide which states count are VASP's. So are r²SCAN's own gap and band edges above, and the energy by which the perfect crystal traps a carrier, which therefore compares only roughly with the energies here.", "At a charge of 0, it has 4 O at 1.99 to 2.03 Å, where Cd had 4 O at 2.18 to 2.21 Å. At a charge of +1 the defect has the localised hole. 50% of its orbital is on one O, with 24% in all on two more O and 7% on one Cd nearby. The first O's 2 bonds to Mg, of 1.98 Å, lengthen by between 0.08 and 0.11 Å, and its 2 bonds to Cd, of 2.21 Å, lengthen by between 0.10 and 0.16 Å.", "These energies put the crystal 121 meV per atom above its competing phases of other formulas, so it is taken as level with them, which narrows the chemical potentials' range or fixes them.", "These further numbers aren't settled. The distortion that traps the hole costs 0.82 eV, so that its light would peak at 1.53 eV.", "A hole traps itself beside it by 0.05 eV, and in the perfect crystal by perhaps 0.16 eV, both by VASP, so the defect hardly binds it, and the energy and levels at a charge of +1 aren't counted.", "These numbers aren't settled, and are only for information. With the Fermi level at the valence-band top, the formation energy came out at 0.98 eV at a charge of +2 and 0.13 eV at +1. A localised carrier's energy is from an orbital of the distorted cell without it, and moves with its band edge from r²SCAN to HSE06. Counted from the valence-band top, the runs put the level (+1/0) at 0.07 eV.", "O₂ is taken as no richer than at 1000 K and 1 bar, and all else is at 0 K. No growth is in equilibrium with so unstable a crystal. Its own atoms' chemical potentials are on average 0.12 eV higher than those that are used, and one element's may be many times that, which would shift the formation energies, but not the levels.", "The remaining notes are on the crystal's structure and ground state.", "Another structure of this formula, one from OQMD in space group R-3m, lies 62 meV per atom below the crystal."]}, "run_times": {"this_property": ["Our DFT code, r²SCAN single point (8 atoms, 80 k-points): 5 s on 4 vCPUs (AMD EPYC).", "Our DFT code, HSE06 single point (8 atoms, 128 k-points): 41 s on 16 vCPUs (AMD EPYC).", "Our DFT code, r²SCAN single point with band energies (8 atoms, 225 k-points, bands at 4 k-points): 7 s on 4 vCPUs (AMD EPYC).", "Our DFT code, r²SCAN DFPT Γ-point phonons, permittivity and Born charges with their ground state (8 atoms, 216 k-points, further k-points of its own for the field's response): 83 s on 16 vCPUs (AMD EPYC).", "pydefect, finite-size charge corrections, 20 runs: 2 to 5 s each on 4 vCPUs, summing to 53 s.", "Our DFT code, r²SCAN single point, 4 runs (72 atoms, 1 k-point): from 49 s to 62 s on 4 vCPUs (Intel Xeon), summing to 3.6 min.", "Our DFT code, r²SCAN single point with band energies (8 atoms, 225 k-points, bands at 19 k-points): 28 s on 4 vCPUs (Intel Xeon).", "Its runs, timed or not, include those on the perfect crystal, and any on an element, but not those behind its hull of competing phases."]}}